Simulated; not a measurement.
{"formula": "CoBi3", "space_group": "P2_1/c", "property": "vacancy", "of": {"defect": "Bi vacancy", "site": ["Bi", "4e", 0.1738, 0.0971, 0.1273], "charge": 0}, "method": {"name": "r²SCAN+rVV10 supercell, relaxed in a fixed cell", "program": "dft", "known_error": "In 25 pure metals the vacancy's energy was 0.3 eV from the measured one on average and up to 1.1 eV off; no alloy or metallic compound was checked, and of magnetic compounds only two oxides, whose O vacancies were 0.3 and 0.9 eV too high."}, "notes": ["It is in an antiferromagnetic supercell of 64 atoms that repeats every 11.4 Å.", "An element's sites are numbered in the order in which the structure lists them.", "The values leave out spin–orbit coupling.", "The remaining notes are on the crystal's structure and ground state.", "r²SCAN puts the magnetic metals Cr, Fe and Co too low in energy beside many of their compounds, so one that has been made can seem unstable, most of all where that element is among its competing phases.", "r²SCAN+rVV10 can give a metal moments that are too large, or that the real one lacks, and can choose the wrong order."], "caution": "Some of these results are doubtful; see the notes after them.", "structure": {"cell": {"a": 4.038, "b": 11.816, "c": 8.839, "beta": 94.97}, "sites": [["Co", "4e", 0.2347, 0.0223, 0.4116], ["Bi", "4e", 0.1738, 0.0971, 0.1273], ["Bi", "4e", 0.2598, 0.673, 0.0831], ["Bi", "4e", 0.2878, 0.0981, 0.7053]], "relaxed_in": "r²SCAN+rVV10", "starting_structure": "a calculated one from the Materials Project"}, "values": {"formation_energy_with_its_atom_put_in_its_element_eV": 0.71, "the_same_with_no_atom_moved_eV": 1.0, "element_as": "rhombohedral Bi (space group R-3m)", "change_of_net_moment_muB": 0.3}, "ground_state": {"method": "r²SCAN+rVV10", "program": "dft", "energy_above_hull_meV_per_atom": 133, "magnetic_order": "antiferromagnetic"}, "notes_on_the_results": {"notes": ["Of the sites that DFT relaxed, the cheapest is Bi1.", "Relaxing moves the nearest atom, Co, by 0.11 Å outwards.", "A learned potential (PET-OMat) gave DFT its first guesses, and found no other low minimum by pushing the atoms around this vacancy. Also relaxed: Bi2, 0.48 eV higher (its largest move is Bi's 0.40 Å and its shortest new contact is Bi–Bi at 3.36 Å); Bi3, 0.54 eV higher (its largest move is Bi's 0.40 Å and its shortest new contact is Bi–Bi at 3.49 Å). That comparison is only on the relaxation's coarser k-points.", "The crystal lies above a mixture that has elemental Bi, so Bi's chemical potential in it may be above the element's, which would raise the energy by as much.", "The remaining notes are on the crystal's structure and ground state.", "The crystal's relaxation began in space group Pnma with 16 atoms in the primitive cell, and didn't keep that symmetry.", "Another structure of this formula, one built by analogy with a form of CoSb₃, in space group Im-3, lies 12 meV per atom below the crystal."]}, "run_times": {"this_property": ["The learned potential PET-OMat, relaxations of a supercell with a vacancy (63 atoms, 3 defect positions): 51 s on 16 vCPUs (Intel Xeon).", "r²SCAN+rVV10 relaxation in a fixed cell, 6 runs (12 k-points, spin-polarised): from 4.8 min (63 atoms, 6 steps) to 15 min (63 atoms, 14 steps) on 16 vCPUs, summing to 48 min.", "r²SCAN+rVV10 single point, 7 runs (spin-polarised): from 37 s (32 atoms, 24 k-points) to 21 min (63 atoms, 90 k-points) on 16 vCPUs, summing to 59 min.", "Together these used 29 vCPU-hours.", "Its runs, timed or not, include those on the perfect crystal, but not any shared ones behind its element's energy."]}}